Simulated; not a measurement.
{"property": "core-level binding energies and their shifts (XPS)", "surface": "bare Pt(111)", "species": "What this step leaves on the surface.", "step": "Dissociative adsorption, on bare Pt(111): AlMe₂(OiPr) monomer dissociates at its bond to Me", "equation": "AlMe₂(OiPr) → AlMe(OiPr)* + Me*", "notation": "A star marks what is bound to the surface. Me is methyl and OiPr is isopropoxo. AlMe₂(OiPr) arrives as a monomer. Such compounds can form dimers or chains, and the energies leave out what it takes to part those.", "molecules": ["AlMe₂(OiPr), isopropoxodimethylaluminium (DMAI)"], "structure_from": "r²SCAN+rVV10 in our DFT code relaxed it, after a search with a learned potential. In that functional the step's energy is -3.25 eV, where a negative one is downhill. That doesn't show that the step occurs, and the product may have lower forms.", "series": ["Core levels after a step on several surfaces: AlMe₂(OiPr) monomer dissociates at its bond to Me, changing the surface", "Core levels after a step on bare Pt(111): a precursor of Al dissociates at its bond to Me, changing the rest of the precursor"], "slab": "The slab was cut from the bulk crystal, with 4 atomic layers. The lowest 2 are held at the bulk's places. Here its cell has 64 Pt, Al, 5 C, 13 H and O in all, on 1.07 nm², which makes 0.94 of the added species per nm².", "definition": "A binding energy is the energy that takes one electron out of that atom's core shell, with the other electrons relaxed and the nuclei held, as in the main line of an X-ray photoelectron spectrum (XPS). It counts from the Fermi level. For a shift from a gas, the clean face's work function is added. A shift is this line less the other, so that a positive one is a higher binding energy. Its initial-state part is the change in the depth of the shell's Kohn–Sham level without a hole, and its final-state part is the rest, which is negative where the hole is better screened. Satellites, multiplets and vibrations are left out.", "method": "Plane-wave PAW DFT in VASP 6.6.1, in r²SCAN, RPBE and PBEsol, all on that one structure, with a cutoff of 450 eV, real-space projectors, Gaussian smearing of 0.15 eV, a Γ-centred 3×3 mesh, and the Coulomb kernel cut off across the vacuum. The PAW files are Pt, Al_GW, C, H and O. Each energy is the difference of two self-consistent total energies, with and without the hole (ΔSCF). The hole is spherical and has no spin, and the rest of the core is frozen. The runs have no spin. The electron goes to the Fermi level. Our own classical correction, for a charge and its mirror image with the calculated dipole, takes out the repulsion of the hole's periodic images. Charges are Bader's, from critic2, and count the hole's own. They're only a rough guide to a shift, since a hole makes its atom's basin swell, and the border between two atoms of one element moves easily. So a species' gain of Bader electrons overstates what the hole draws from the slab, most of all where its atom is bonded to the surface. A bond here is a distance within about 0.4 Å of the sum of two covalent radii. For H that is 0.3 Å, so a line's fragment may be named without an H that bridges to the surface.", "scale": "The calculation gives only differences, so each functional is made to match one measured line of each element, which no shift depends on: Al 2p3/2 at 72.7 eV from the Fermi level in aluminium (as given by Preobrajenski et al., 2021); O 1s at 539.9 eV in H2O gas (as given by Ozaki et al., 2016); C 1s at 290.84 eV in CH4 gas (as given by Wang and Chong, 2025); Pt 4f7/2 at 71.07 eV from the Fermi level in platinum (as given by NIST Technical Note 1289).", "known_errors": "Our lab check was on faces of metals, clean and with atoms or small molecules. r²SCAN missed 19 measured shifts of the substrate's own top atoms by 0.07 eV on average, or 20% of their mean size (RPBE by 0.06 eV and PBEsol by 0.06 eV), and by 0.1 at most, and had the right sign in 15 of the 15 of 0.2 eV or more. It missed 34 binding energies by 0.20 eV on average, or 0.05% (RPBE by 0.26 eV and PBEsol by 0.27 eV), and by 0.7 at most. In a change of those from one species or surface to another it missed by 0.29 eV, or 23% of the changes' mean size. That met our own marks. It had no case like this one, with such a species on this sort of substrate, so these values' errors may be larger. The scale of Al is set in a metallic crystal, and carries over to other materials less well. On such scales r²SCAN's binding energies of gases were off from measurements by -0.1 to +0.1 eV for Sn, -1.2 to -0.3 eV for Ti, -1.1 to -0.3 eV for Cr, +0.3 to +0.4 eV for Fe and +0.2 to +0.9 eV for Co (at most 0.3%), and no other element was tested. A distance between such a line and another element's has that error too, and shifts between like compounds should be surer. On the molecules by which we chose the PAW files, r²SCAN's shifts differed on average from those of all-electron PySCF, whose whole core relaxes, by 0.15 eV for Al (6%; 6 molecules; 0.09 eV in the final-state part alone), 0.03 eV for O (2%; 8 molecules; 0.05 eV in the final-state part alone), 0.05 eV for C (1%; 10 molecules; 0.03 eV in the final-state part alone) and 0.03 eV for Pt (2%; 3 molecules; 0.05 eV in the final-state part alone). In tests on Al, Cu or Ru, a line moved by 0.02 eV on average and 0.07 at most with the holes twice as far apart, at the same coverage (6 holes, in PBEsol); by 0.01 eV on average and 0.02 at most with a finer k-mesh (6 holes, in PBEsol); by 0.04 eV on average and 0.14 at most with a cutoff of 600 eV and exact projectors (6 holes, in r²SCAN). At the top of a tall species the holes' distance moved one by 0.11 eV. No thicker slab of a metal was tested. No shift of a surface species from a free molecule was checked against measurements, and such a one also has the error of the face's vacuum level. The lines are for this coverage, and include the field of the species in the other cells. In three PBEsol tests outside metals, a quarter of the coverage moved a line by 0.14 to 0.37 eV, or 14 to 27% of the species' change to the vacuum level. A line also depends on its structure: bonds 0.02 Å shorter moved one molecule's Hf 4f by 0.22 eV.", "doubts_on_the_structure": ["The program warned of the electronic state or energy of the path's end (unconfirmed nonmagnetic state)."], "substrate": {"about": "Its own lines are of a hole in a supercell of 64 atoms of the bulk crystal, at the slab's calculated lattice. The scales' crystals have lattices of their own, so even a pure metal's line can differ a little from the one that sets its scale.", "binding_energy_eV": {"Pt 4f7/2": {"r²SCAN": 71.06, "RPBE": 71.06, "PBEsol": 71.06}}, "clean_face's_work_function_eV": {"r²SCAN": 5.79, "RPBE": 5.53, "PBEsol": 5.84}, "work_function_with_the_species_in_r²SCAN_eV": 4.83}, "lines": [{"line": "Al 2p3/2", "atom": "Al1", "which_is": "Al in C4H10AlO, bonded to O and C, and to 2 Pt of the surface", "atoms_like_it_with_itself": 1, "bond_lengths_ang": {"O": [1.79], "C": [1.95], "surface Pt": [2.46, 2.47]}, "height_over_the_clean_face's_outermost_heavy_atom_ang": 2.0, "binding_energy_eV": {"r²SCAN": 72.41, "RPBE": 72.48, "PBEsol": 72.41}, "shifts": [{"from": "free AlMe2(OiPr)'s Al bonded to O and 2 C", "eV": {"r²SCAN": -1.24, "RPBE": -1.33, "PBEsol": -1.12}, "initial-state_part_in_r²SCAN_eV": 1.66, "final-state_part_in_r²SCAN_eV": -2.9}], "in_r²SCAN": {"bader_charge_without_and_with_the_hole_e": [2.25, 1.96], "species'_gain_of_bader_electrons_with_the_hole": 1.13, "correction_for_the_hole's_images_already_included_eV": -0.01}}, {"line": "O 1s", "atom": "O2", "which_is": "O in C4H10AlO, bonded to C and Al, and to Pt of the surface", "atoms_like_it_with_itself": 1, "bond_lengths_ang": {"C": [1.44], "Al": [1.79], "surface Pt": [2.21]}, "height_over_the_clean_face's_outermost_heavy_atom_ang": 2.3, "binding_energy_eV": {"r²SCAN": 530.51, "RPBE": 530.55, "PBEsol": 530.69}, "shifts": [{"from": "free AlMe2(OiPr)'s O bonded to C and Al", "eV": {"r²SCAN": -0.5, "RPBE": -0.62, "PBEsol": -0.4}, "initial-state_part_in_r²SCAN_eV": 2.47, "final-state_part_in_r²SCAN_eV": -2.97}], "in_r²SCAN": {"bader_charge_without_and_with_the_hole_e": [-1.25, -0.79], "species'_gain_of_bader_electrons_with_the_hole": 0.51, "correction_for_the_hole's_images_already_included_eV": -0.03}}, {"line": "C 1s", "atom": "C3", "which_is": "C in CH3, bonded to 3 H, and to Pt of the surface", "atoms_like_it_with_itself": 1, "bond_lengths_ang": {"H": [1.09, 1.09, 1.09], "surface Pt": [2.06]}, "height_over_the_clean_face's_outermost_heavy_atom_ang": 2.3, "binding_energy_eV": {"r²SCAN": 282.87, "RPBE": 282.95, "PBEsol": 282.94}, "shifts": [{"from": "free AlMe2(OiPr)'s C bonded to 3 H and Al", "eV": {"r²SCAN": -0.92, "RPBE": -1.08, "PBEsol": -0.9}, "initial-state_part_in_r²SCAN_eV": 2.11, "final-state_part_in_r²SCAN_eV": -3.03}], "in_r²SCAN": {"bader_charge_without_and_with_the_hole_e": [-0.11, -1.07], "species'_gain_of_bader_electrons_with_the_hole": 0.77, "correction_for_the_hole's_images_already_included_eV": -0.02}}, {"line": "C 1s", "atom": "C4", "which_is": "C in C4H10AlO, bonded to H, O and 2 C", "atoms_like_it_with_itself": 1, "bond_lengths_ang": {"H": [1.1], "O": [1.44], "C": [1.51, 1.52]}, "height_over_the_clean_face's_outermost_heavy_atom_ang": 3.0, "binding_energy_eV": {"r²SCAN": 285.43, "RPBE": 285.44, "PBEsol": 285.43}, "shifts": [{"from": "free AlMe2(OiPr)'s C bonded to H, O and 2 C", "eV": {"r²SCAN": -0.68, "RPBE": -0.82, "PBEsol": -0.68}, "initial-state_part_in_r²SCAN_eV": 1.46, "final-state_part_in_r²SCAN_eV": -2.14}], "in_r²SCAN": {"bader_charge_without_and_with_the_hole_e": [0.47, -0.58], "species'_gain_of_bader_electrons_with_the_hole": 0.46, "correction_for_the_hole's_images_already_included_eV": -0.08}}, {"line": "C 1s", "atom": "C5", "which_is": "C in C4H10AlO, bonded to 3 H and Al", "atoms_like_it_with_itself": 1, "bond_lengths_ang": {"H": [1.09, 1.09, 1.09], "Al": [1.95]}, "height_over_the_clean_face's_outermost_heavy_atom_ang": 3.6, "binding_energy_eV": {"r²SCAN": 282.88, "RPBE": 283.01, "PBEsol": 282.97}, "shifts": [{"from": "free AlMe2(OiPr)'s C bonded to 3 H and Al", "eV": {"r²SCAN": -0.91, "RPBE": -1.02, "PBEsol": -0.87}, "initial-state_part_in_r²SCAN_eV": 1.1, "final-state_part_in_r²SCAN_eV": -2.01}], "in_r²SCAN": {"bader_charge_without_and_with_the_hole_e": [-0.71, -1.36], "species'_gain_of_bader_electrons_with_the_hole": 0.46, "correction_for_the_hole's_images_already_included_eV": -0.14}}, {"line": "C 1s", "atom": "C6", "which_is": "C in C4H10AlO, bonded to 3 H and C", "atoms_like_it_with_itself": 2, "bond_lengths_ang": {"H": [1.09, 1.09, 1.1], "C": [1.51]}, "height_over_the_clean_face's_outermost_heavy_atom_ang": 3.5, "binding_energy_eV": {"r²SCAN": 283.95, "RPBE": 284.04, "PBEsol": 283.92}, "shifts": [{"from": "free AlMe2(OiPr)'s C bonded to 3 H and C", "eV": {"r²SCAN": -0.55, "RPBE": -0.68, "PBEsol": -0.56}, "initial-state_part_in_r²SCAN_eV": 1.25, "final-state_part_in_r²SCAN_eV": -1.8}], "in_r²SCAN": {"bader_charge_without_and_with_the_hole_e": [-0.01, -1.09], "species'_gain_of_bader_electrons_with_the_hole": 0.4, "range_of_the_like_atoms'_initial-state_shifts_from_this_one_eV": [0.0, 0.24], "correction_for_the_hole's_images_already_included_eV": -0.14}}, {"line": "Pt 4f7/2", "atom": "Pt7", "which_is": "surface Pt bonded to 9 Pt, and to Al of the species", "atoms_like_it_with_itself": 2, "bond_lengths_ang": {"Pt": "2.75 to 2.84", "species Al": [2.47]}, "height_over_the_clean_face's_outermost_heavy_atom_ang": 0.1, "binding_energy_eV": {"r²SCAN": 71.09, "RPBE": 71.04, "PBEsol": 71.01}, "shifts": [{"from": "the substrate's own line", "eV": {"r²SCAN": 0.02, "RPBE": -0.03, "PBEsol": -0.05}, "initial-state_part_in_r²SCAN_eV": -0.33, "final-state_part_in_r²SCAN_eV": 0.35}], "in_r²SCAN": {"bader_charge_without_and_with_the_hole_e": [-0.46, -0.34], "correction_for_the_hole's_images_already_included_eV": 0.0}}, {"line": "Pt 4f7/2", "atom": "Pt8", "which_is": "surface Pt bonded to 9 Pt, and to O of the species", "atoms_like_it_with_itself": 1, "bond_lengths_ang": {"Pt": "2.77 to 2.87", "species O": [2.21]}, "height_over_the_clean_face's_outermost_heavy_atom_ang": 0.1, "binding_energy_eV": {"r²SCAN": 71.1, "RPBE": 71.05, "PBEsol": 71.06}, "shifts": [{"from": "the substrate's own line", "eV": {"r²SCAN": 0.04, "RPBE": -0.01, "PBEsol": 0.0}, "initial-state_part_in_r²SCAN_eV": 0.04, "final-state_part_in_r²SCAN_eV": 0.0}], "in_r²SCAN": {"bader_charge_without_and_with_the_hole_e": [0.12, 0.14], "correction_for_the_hole's_images_already_included_eV": 0.0}}, {"line": "Pt 4f7/2", "atom": "Pt9", "which_is": "surface Pt bonded to 9 Pt, and to C of the species", "atoms_like_it_with_itself": 1, "bond_lengths_ang": {"Pt": "2.75 to 2.92", "species C": [2.06]}, "height_over_the_clean_face's_outermost_heavy_atom_ang": 0.2, "binding_energy_eV": {"r²SCAN": 71.5, "RPBE": 71.42, "PBEsol": 71.37}, "shifts": [{"from": "the substrate's own line", "eV": {"r²SCAN": 0.43, "RPBE": 0.35, "PBEsol": 0.31}, "initial-state_part_in_r²SCAN_eV": -0.03, "final-state_part_in_r²SCAN_eV": 0.46}], "in_r²SCAN": {"bader_charge_without_and_with_the_hole_e": [0.07, 0.09], "correction_for_the_hole's_images_already_included_eV": 0.0}}], "agreement_of_the_functionals": {"shifts_whose_sign_they_agree_on": 7, "shifts_whose_sign_they_disagree_on": 0, "other_shifts_within_0.1_eV_of_zero_in_one_or_more": 2, "their_mean_span": "0.14 eV, or 24% of the shifts' mean size"}, "clean_face's_top_atoms'_binding_energies_in_r²SCAN_eV": ["Pt bonded to 9 Pt, 0.0 Å deep: 70.72", "Pt bonded to 12 Pt, 2.3 Å deep: 71.01"], "structure": {"about": "In Å, with z along the outward normal. The atoms with lines are numbered, and the rest of the species and the slab's nearest atoms follow.", "cell_ang": [[11.102, 0.0, 0.0], [-5.551, 9.615, 0.0], [0.0, 0.0, 22.0]], "atoms": ["Al1 0.00 0.00 0.00", "O2 -1.61 0.75 0.22", "C3 -0.35 3.71 0.21", "C4 -2.78 0.34 0.97", "C5 1.06 -0.35 1.60", "C6 -3.50 1.58 1.45", "Pt7 1.02 1.08 -1.97", "Pt8 -1.82 1.09 -1.95", "Pt9 -0.37 3.51 -1.84", "H 0.52 3.18 0.59", "H -1.27 3.27 0.58", "H -0.28 4.77 0.47", "H 2.12 -0.43 1.32", "H 0.77 -1.29 2.07", "H 0.95 0.45 2.33", "C -2.37 -0.59 2.08", "H -4.44 1.30 1.93", "H -3.73 2.24 0.61", "H -2.89 2.13 2.17", "H -3.43 -0.21 0.27", "H -1.89 -1.49 1.68", "H -1.68 -0.10 2.78", "H -3.25 -0.91 2.64", "Pt -0.37 -1.39 -1.99", "Pt -3.18 -1.37 -2.07", "Pt 1.01 5.87 -2.06", "Pt 3.77 1.07 -2.05", "Pt 2.40 3.46 -2.05", "Pt -4.59 1.06 -2.06", "Pt -3.19 3.50 -2.04", "Pt -1.79 5.88 -2.05", "Pt -3.13 1.84 -4.29", "Pt -0.39 1.86 -4.25", "Pt 2.40 -1.35 -2.03", "Pt 2.38 1.84 -4.32", "Pt 1.00 -0.54 -4.31", "Pt -1.75 -0.55 -4.30", "Pt -1.75 4.24 -4.29", "Pt 0.99 4.24 -4.30"]}, "run_times": ["the ground state of a slab in VASP, in PBEsol and then RPBE and then r²SCAN (84 atoms): 2,012 s on 16 vCPUs (AMD EPYC).", "a core hole of a slab in VASP, in PBEsol and then RPBE and then r²SCAN, 9 runs (84 atoms): 1,291 to 2,334 s each on 16 vCPUs (AMD EPYC, Intel Xeon)."]}